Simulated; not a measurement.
{"formula": "K2UI5", "space_group": "Pnma", "property": "orbital make-up of the electronic states", "method": {"name": "r²SCAN+U (U = 1 eV on uranium), with Löwdin's projections of the states", "program": "dft", "known_error": "We haven't tested it with a U on an f shell, and without a U another choice of orbitals often changes a share by 10 to 60% of itself, and typically moves a centre by 0.1 eV, or by 0.3 for an early metal's d and 0.7 for a metal's p."}, "notes": ["The DFT code projects the states on free atoms' orbitals, made orthogonal by Löwdin's method, and our own script averages over energy, so counts and shares are approximate.", "A shell's centre is the mean energy of the middle 80% of its filled states, over all its element's atoms, and its marks are the means around their 10% and 90% points. Its count includes its share of the bonds, so a formally empty shell has one too.", "Energies are from the valence-band top, and states are counted down to −12 eV, or −17 for K 3p, U 6d and I 5p. A shell may have gaps between its marks, so its centre is a mean and needn't be a level. Weight in a distant band can pull a mark far out, and the centre too.", "The U lowers the filled states of the shell that it acts on and raises the empty ones, so these figures depend on its size.", "In reality the 5f states of U are much changed by spin–orbit coupling and by correlation, which are left out, so their figures are only a rough guide.", "The shares of the highest filled and the lowest empty state are means over any states that are degenerate with them. Those within 0.3 eV can differ, since a flatter band nearby can outweigh that state.", "The rest of the states lies in shells that aren't named, such as most elements' outer s, or in no orbital, as between the atoms. Most metals' empty p shells aren't projected on, so their neighbours' counts and shares take in part of that weight.", "The d shell of U is wide enough to take in part of the neighbours' states, so its weight in the filled states can be too high.", "These states are calculated without spin–orbit coupling, which would split I 5p.", "The remaining notes are on the crystal's structure and ground state.", "The ground state's moments on uranium are the spins alone, without the orbital moments that spin–orbit coupling brings. The real moments on uranium, and their order, may be quite different, or they may vanish.", "In our tests on UO₂, CeO₂ and CeF₃, the gap in r²SCAN+U was about 1 to 3 eV too narrow (against the measured gaps in Chen and Kaltsoyannis, J. Phys. Chem. C 126, 11426, 2022; Lukens et al., Chemical Science, 2023; and Itoh et al., Journal of Luminescence, 2009).", "With spin–orbit coupling a gap in r²SCAN+U is usually too narrow, so it needn't be nearer the real one than the gap without.", "r²SCAN+U can choose the wrong magnetic order, or give one to a crystal that really has none."], "caution": "The crystal's structure or ground state is in some doubt; see the notes after the results.", "structure": {"cell": {"a": 14.488, "b": 9.905, "c": 9.2}, "sites": [["K", "8d", 0.1722, 0.0038, 0.0573], ["U", "4c", 0.0041, 0.25, 0.577], ["I", "4c", 0.0056, 0.25, 0.9345], ["I", "4c", 0.1828, 0.25, 0.3705], ["I", "4c", 0.2902, 0.25, 0.8359], ["I", "8d", 0.0788, 0.5451, 0.6699]], "relaxed_in": "r²SCAN+U (U = 1 eV on uranium)", "starting_structure": "a calculated one from the Materials Project"}, "values": {"filled_shells": {"K 3p": {"electrons_per_atom": 6.0, "centre_eV": -13.93, "lower_mark_eV": -14.0, "upper_mark_eV": -13.9}, "U 6d": {"electrons_per_atom": 1.8, "centre_eV": null, "lower_mark_eV": null, "upper_mark_eV": -1.9}, "U 5f": {"electrons_per_atom": 3.2, "centre_eV": -0.15, "lower_mark_eV": -1.4, "upper_mark_eV": 0.0}, "I 5p": {"electrons_per_atom": 5.4, "centre_eV": -2.29, "lower_mark_eV": -3.4, "upper_mark_eV": -1.4}}, "shares_within_0.3_eV_of_the_valence_band_top_percent": {"U 5f": 93, "I 5p": 6, "U 6d": 1, "the rest": 1}, "shares_within_0.3_eV_of_the_conduction_band_bottom_percent": {"U 5f": 73, "U 6d": 20, "I 5p": 3, "the rest": 4}, "shares_of_the_highest_filled_state_percent": {"U 5f": 88, "I 5p": 11, "U 6d": 1}, "shares_of_the_lowest_empty_state_percent": {"U 6d": 45, "U 5f": 39, "I 5p": 5, "the rest": 11}, "other_spins_edge_below_the_valence_band_top_eV": 1.17, "other_spins_edge_above_the_conduction_band_bottom_eV": 0.64, "top_and_bottom_have_opposite_spins": false}, "ground_state": {"method": "r²SCAN+U", "program": "dft", "energy_above_hull_meV_per_atom": 0, "magnetic_order": "ferromagnetic", "kind_of_order_is_decided_in_this_method": false}, "notes_on_the_results": {"notes": ["Part of U 6d lies far down, among the s bands, which pull its lower mark down to −12.4 eV, and can pull its centre too, which comes out at −3.85 eV, so neither is given as a value.", "The highest energy at which K 3p holds most of the states is −13.85 eV, and the next band begins 0.85 eV above that.", "The remaining notes are on the crystal's structure and ground state.", "The magnetic order is undecided, since the lowest states are too close to rank with confidence.", "The electrons with a U may settle in several states, and this is the lowest that a search found in this cell.", "The ground state's band edges weren't searched for again with spin–orbit coupling, so its gap with that may be too wide."]}, "run_times": {"this_property": ["r²SCAN+U single point with density of states (32 atoms, 3×3×3 k-mesh, 144-point k-mesh for the density of states, spin-polarised): 14 min on 16 vCPUs (Intel Xeon)."]}}